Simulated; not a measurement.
{"formula": "Co2GeO4", "space_group": "Fd-3m", "property": "altermagnetism and spin splitting", "method": {"name": "r²SCAN+U (U = 2.3 eV on Co)", "program": "dft", "known_error": "Its classing of a given order agreed with a second analysis for all 137 antiferromagnets in our tests, so it is as sure as the calculated order and structure."}, "notes": ["These values belong to the calculated collinear order, which may well not be the real one, and another order would have others.", "The remaining notes are on the crystal's structure and ground state.", "In our tests on oxides, the gap in r²SCAN with a U missed measured ones by 0.5 eV on average, and was about as often too wide as too narrow.", "r²SCAN+U can choose the wrong magnetic order, or give one to a crystal that really has none."], "caution": "The crystal's structure or ground state is in some doubt; see the notes after the results.", "structure": {"origin_choice": 2, "cell": {"a": 8.335}, "sites": [["Co", "16c", 0, 0, 0], ["Ge", "8b", 0.375, 0.375, 0.375], ["O", "32e", 0.2517, 0.2517, 0.2517]], "relaxed_in": "r²SCAN+U (U = 2.3 eV on Co)", "starting_structure": "a calculated one from the Materials Project"}, "values": {"is_altermagnet": false, "largest_spin_moment_within_a_sphere_μB": 2.61}, "measured": ["Measured: ordered moment 3.2 μB (spinel, for Co, neutron diffraction)."], "ground_state": {"method": "r²SCAN+U", "program": "dft", "energy_above_hull_meV_per_atom": 0, "magnetic_order": "antiferromagnetic"}, "notes_on_the_results": {"notes": ["In the calculated order, spins are opposed in 1/4 of the Co–Co pairs at 2.95 Å. The real crystal's pattern can be another.", "It isn't an altermagnet, since a translation takes one spin's atoms to the other's, which makes the two spins' bands the same at every k-point. None of the orders that were searched is one.", "The remaining notes are on the crystal's structure and ground state.", "One compound that might be among its lowest competing phases, Co₂₉Ge₁₃O₅₆ (from the Materials Project, space group R3, with 98 atoms in its primitive cell), went uncalculated, so the energy above the hull may be too low."]}}